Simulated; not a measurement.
{"formula": "Pr12Pt7In", "space_group": "I4/mcm", "property": "electric field gradients and quadrupole couplings", "method": {"name": "r²SCAN", "program": "our DFT code", "known_error": "These runs use's own PAW data, which differ from the ground state's."}, "notes": ["The gradients are for atoms at rest. Vzz is the tensor's principal value of largest size. A coupling is the size of eQVzz/h, for the isotope's tabulated quadrupole moment Q (Stone, IAEA, INDC(NDS)-0833, 2021). A site's number counts its element's sites in the structure's order.", "Spin–orbit coupling is left out, which can move the gradients at and beside Pt and In. In our tests it moved some heavy elements' by next to nothing, and Bi's in Bi₂Se₃ by over half.", "In our tests on five metals of lanthanides with 4f in the core, each relaxed in both codes, our DFT code's and VASP's gradients at atoms other than the lanthanide and Pt differed by up to a quarter, and small ones and their asymmetries by more.", "Any hyperfine field from the 4f moments of Pr is left out.", "The remaining notes are on the crystal's structure and ground state.", "Pr is calculated as trivalent, with its 4f electrons held in the core, so their moment and levels are left out. Its PAW file is pslibrary's, regenerated with an added f projector that was set by agreement with VASP.", "The ground state's values with spin–orbit coupling are our DFT code's without it, plus the changes that VASP finds in r²SCAN, since our DFT code can't add it with our PAW files that hold 4f electrons in the core."], "caution": "Some of these results are doubtful; see the notes after them.", "structure": {"cell": {"a": 12.212, "c": 14.598}, "sites": [["Pr", "8g", 0, 0.5, 0.1356], ["Pr", "8h", 0.1756, 0.6756, 0], ["Pr", "32m", 0.0732, 0.2079, 0.1431], ["Pt", "4a", 0, 0, 0.25], ["Pt", "8h", 0.3739, 0.8739, 0], ["Pt", "16l", 0.175, 0.675, 0.195], ["In", "4c", 0, 0, 0]], "relaxed_in": "r²SCAN", "starting_structure": "a calculated one from the Materials Project"}, "values": {"sites": {"Pr1": {"Vzz_1e21_V_per_m2": null}, "Pr2": {"Vzz_1e21_V_per_m2": null}, "Pr3": {"Vzz_1e21_V_per_m2": null}, "Pt1": {"Vzz_1e21_V_per_m2": -9.96, "asymmetry": 0.0, "Vzz_axis": "along c"}, "Pt2": {"Vzz_1e21_V_per_m2": 19.3, "asymmetry": 0.43, "Vzz_axis": "along c"}, "Pt3": {"Vzz_1e21_V_per_m2": 32.3, "asymmetry": 0.35, "Vzz_axis": "towards a neighbouring Pr"}, "In": {"Vzz_1e21_V_per_m2": 11.1, "asymmetry": 0.0, "isotope": "115In", "quadrupole_coupling_size_MHz": 208, "highest_NQR_line_MHz": 34.6}}}, "ground_state": {"method": "r²SCAN", "program": "our DFT code", "energy_above_hull_meV_per_atom": 0, "magnetic_order_without_4f_moments": "none"}, "notes_on_the_results": {"notes": ["In 10²¹ V/m², Vzz comes out as −12.7 (asymmetry 0.24) at Pr1, +8.14 (asymmetry 0.81) at Pr2 and +6.28 (asymmetry 0.56) at Pr3. That isn't given as a value, since the 4f electrons are frozen as a round shell, which leaves out their own gradient.", "At Pt1, a coarser mesh of k-points changes the gradient by 6%.", "By Löwdin's projections in our DFT code, Pt1's d orbitals hold 9.04 electrons, and dxy + dx²−y² − (dxz + dyz)/2 − dz² is −0.02, with z along the axis of Vzz; Pt2's d orbitals hold 8.97 electrons, and dxy + dx²−y² − (dxz + dyz)/2 − dz² is +0.04, with z along the axis of Vzz; Pt3's d orbitals hold 9.03 electrons, and dxy + dx²−y² − (dxz + dyz)/2 − dz² is +0.05, with z along the axis of Vzz. These counts move charge from anions to cations, so they compare only between sites with like neighbours, and to about 0.03 electron. A positive imbalance makes Vzz more positive, but uneven p orbitals, which aren't counted, often outweigh it.", "The gradient at Pt1, Pt2 and Pt3 is what is left of large parts that cancel.", "At In, a coarser mesh of k-points may change the gradient by up to a quarter, or by 0.04 × 10²¹ V/m² where it is small.", "We haven't compared a gradient at Pt1, Pt2 and Pt3 with measurement, so the known error doesn't cover it.", "Where the asymmetry is near 1, Vzz's sign and axis say little."]}, "run_times": {"this_property": ["Our DFT code, r²SCAN single point with electric field gradients (40 atoms, 5×5×5 k-mesh): 13 min on 4 vCPUs (Intel Xeon).", "Our DFT code, r²SCAN single point with electric field gradients on a coarser k-mesh as a check (40 atoms, 75 k-points): 3.6 min on 4 vCPUs (Intel Xeon).", "Our DFT code, r²SCAN single point (40 atoms, 96 k-points): 2.1 min on 16 vCPUs (Intel Xeon).", "Together these used 99 vCPU-minutes."]}}